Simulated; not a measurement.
{"material": "amorphous Si₀.₇La₀.₃O₁.₈₅ on GaN", "family": "amorphous insulators on GaN and silicon carbide", "design": {"channel": "GaN", "host": "Si", "guest": "La", "share": 0.3, "nitrogen": 0}, "what": "one periodic stack of amorphous Si₀.₇La₀.₃O₁.₈₅ and GaN(0001), with two interfaces", "formula": "Ga120La12H18N120O83Si28", "method": "Quenched from the melt with the learned potential PET-MAD, and partly relaxed in r²SCAN with the channel's inner planes held. The barriers use this stack's line-up, HSE06 edges for the channel, and dielectric-dependent PBE0 edges for the vibrating glass. The channel is two mirrored halves, whose backs are capped with hydrogen and face each other across a gap.", "check_against_measurements": {"summary": "Barriers for holes were compared with 18 photoemission values from three groups, mostly of simple oxides on GaN. A change of insulator within one group's values was 0.63 eV off, against 1.03 eV for predicting no change, but among the metal oxides alone it was hardly better than predicting no change. Barriers for electrons failed the same check (1.6 eV off, no better than no change), and oxynitrides, the interface's own dipole and the other properties are unchecked.", "properties": {"barrier for holes": {"bar": "missed, with an error in a change of 0.63 eV, where 0.5 was allowed and predicting no change gives 1.03", "least_change_taken_as_resolved": "0.65 eV"}}, "failed": {"barrier for electrons": "an error in a change of 1.63 eV, against a bar of 0.50 and 1.60 for predicting no change"}}, "known_limit": "Against 12 measured cases on GaN and SiC, ten of this method's conduction edges were within about 0.8 eV, as often high as low. MgO's was about 3 eV too low, and that of an oxide of Al and Ti 1.5 eV too high. So a change in the barrier for electrons between insulators was no better than predicting none.", "caveats": ["By our own rule, a cell is partly crystallised if its cations' strongest Bragg peak is over half a perfect crystal's. Glassy ones have 0.15 to 0.4 of it, and some lie between.", "The hybrid's gaps of these glasses can miss those of real films by about 2 eV either way. Silica's is 9.9 eV against a measured 8.9 (Afanas'ev and Stesmans, 2000), and MgO's barriers on GaN are 2.3 eV for holes and 0.1 for electrons, against a measured 1.2 and 2.8 (Supardan and colleagues, 2019)."], "against_photoemission": "This very pair wasn't compared. In the check's SiO₂ on GaN, the barrier for holes is within 0.1 eV of the median of 2 series of measurements (whose values span 1.2 eV). This design may miss by another amount.", "quench_ps": 13.8, "partly_crystallised": false, "strongest_bragg_peak_of_the_cations": 0.226, "barriers_ev": {"electrons": 3.474, "holes": 1.278}, "r2scan_gap_at_one_k_point_ev": 2.045, "largest_force_left_ev_angstrom": 0.062, "structure_from_learned_potential": {"lattice_angstrom": [[9.567, 5.524, 0.0], [-9.567, 5.524, 0.0], [0.0, 0.0, 47.649]], "sites_fractional": [["Ga", 0.005, 0.5035, 0.5856], ["Ga", 0.1714, 0.8404, 0.5903], ["Ga", 0.0014, 0.0024, 0.5866], ["Ga", 0.1678, 0.3362, 0.5856], ["Ga", 0.3407, 0.6718, 0.5903], ["Ga", 0.3328, 0.172, 0.5857], ["Ga", 0.5049, 0.5039, 0.5877], ["Ga", 0.667, 0.835, 0.5897], ["Ga", 0.5034, 0.0053, 0.5901], ["Ga", 0.677, 0.341, 0.5905], ["Ga", 0.8395, 0.6704, 0.5867], ["Ga", 0.8328, 0.1682, 0.5883], ["N", 0.1732, 0.6719, 0.5766], ["N", 0.3374, 0.0062, 0.5756], ["N", 0.1647, 0.1694, 0.5728], ["N", 0.3357, 0.5017, 0.5753], ["N", 0.5027, 0.8381, 0.5755], ["N", 0.5089, 0.3378, 0.5763], ["N", 0.672, 0.6707, 0.5751], ["N", 0.8322, 0.0011, 0.5759], ["N", 0.6706, 0.1744, 0.5757], ["N", 0.8373, 0.5017, 0.5742], ["N", 0.0044, 0.838, 0.5746], ["N", 0.0011, 0.3348, 0.5743], ["Ga", 0.1687, 0.6684, 0.5347], ["Ga", 0.3341, 0.0, 0.5345], ["Ga", 0.1661, 0.1667, 0.5327], ["Ga", 0.3339, 0.5009, 0.5341], ["Ga", 0.5005, 0.8342, 0.5347], ["Ga", 0.5023, 0.3344, 0.5344], ["Ga", 0.6677, 0.6679, 0.5342], ["Ga", 0.8324, 0.9996, 0.5344], ["Ga", 0.6666, 0.1678, 0.5347], ["Ga", 0.8328, 0.4994, 0.5336], ["Ga", 0.0012, 0.8339, 0.534], ["Ga", 0.9996, 0.3328, 0.5334], ["N", 0.0, 0.5, 0.5209], ["N", 0.1667, 0.8333, 0.5209], ["N", 0.0, 0.0, 0.5209], ["N", 0.1667, 0.3333, 0.5209], ["N", 0.3333, 0.6667, 0.5209], ["N", 0.3333, 0.1667, 0.5209], ["N", 0.5, 0.5, 0.5209], ["N", 0.6667, 0.8333, 0.5209], ["N", 0.5, 0.0, 0.5209], ["N", 0.6667, 0.3333, 0.5209], ["N", 0.8333, 0.6667, 0.5209], ["N", 0.8333, 0.1667, 0.5209], ["Ga", 0.0, 0.5, 0.4798], ["Ga", 0.1667, 0.8333, 0.4798], ["Ga", 0.0, 0.0, 0.4798], ["Ga", 0.1667, 0.3333, 0.4798], ["Ga", 0.3333, 0.6667, 0.4798], ["Ga", 0.3333, 0.1667, 0.4798], ["Ga", 0.5, 0.5, 0.4798], ["Ga", 0.6667, 0.8333, 0.4798], ["Ga", 0.5, 0.0, 0.4798], ["Ga", 0.6667, 0.3333, 0.4798], ["Ga", 0.8333, 0.6667, 0.4798], ["Ga", 0.8333, 0.1667, 0.4798], ["N", 0.1667, 0.6667, 0.4664], ["N", 0.3333, 1.0, 0.4664], ["N", 0.1667, 0.1667, 0.4664], ["N", 0.3333, 0.5, 0.4664], ["N", 0.5, 0.8333, 0.4664], ["N", 0.5, 0.3333, 0.4664], ["N", 0.6667, 0.6667, 0.4664], ["N", 0.8333, 1.0, 0.4664], ["N", 0.6667, 0.1667, 0.4664], ["N", 0.8333, 0.5, 0.4664], ["N", 0.0, 0.8333, 0.4664], ["N", 1.0, 0.3333, 0.4664], ["Ga", 0.1667, 0.6667, 0.4253], ["Ga", 0.3333, 1.0, 0.4253], ["Ga", 0.1667, 0.1667, 0.4253], ["Ga", 0.3333, 0.5, 0.4253], ["Ga", 0.5, 0.8333, 0.4253], ["Ga", 0.5, 0.3333, 0.4253], ["Ga", 0.6667, 0.6667, 0.4253], ["Ga", 0.8333, 1.0, 0.4253], ["Ga", 0.6667, 0.1667, 0.4253], ["Ga", 0.8333, 0.5, 0.4253], ["Ga", 0.0, 0.8333, 0.4253], ["Ga", 1.0, 0.3333, 0.4253], ["N", 0.0, 0.5, 0.4119], ["N", 0.1667, 0.8333, 0.4119], ["N", 0.0, 0.0, 0.4119], ["N", 0.1667, 0.3333, 0.4119], ["N", 0.3333, 0.6667, 0.4119], ["N", 0.3333, 0.1667, 0.4119], ["N", 0.5, 0.5, 0.4119], ["N", 0.6667, 0.8333, 0.4119], ["N", 0.5, 0.0, 0.4119], ["N", 0.6667, 0.3333, 0.4119], ["N", 0.8333, 0.6667, 0.4119], ["N", 0.8333, 0.1667, 0.4119], ["Ga", 0.0, 0.5, 0.3708], ["Ga", 0.1667, 0.8333, 0.3708], ["Ga", 0.0, 0.0, 0.3708], ["Ga", 0.1667, 0.3333, 0.3708], ["Ga", 0.3333, 0.6667, 0.3708], ["Ga", 0.3333, 0.1667, 0.3708], ["Ga", 0.5, 0.5, 0.3708], ["Ga", 0.6667, 0.8333, 0.3708], ["Ga", 0.5, 0.0, 0.3708], ["Ga", 0.6667, 0.3333, 0.3708], ["Ga", 0.8333, 0.6667, 0.3708], ["Ga", 0.8333, 0.1667, 0.3708], ["N", 0.1667, 0.6667, 0.3574], ["N", 0.3333, 1.0, 0.3574], ["N", 0.1667, 0.1667, 0.3574], ["N", 0.3333, 0.5, 0.3574], ["N", 0.5, 0.8333, 0.3574], ["N", 0.5, 0.3333, 0.3574], ["N", 0.6667, 0.6667, 0.3574], ["N", 0.8333, 1.0, 0.3574], ["N", 0.6667, 0.1667, 0.3574], ["N", 0.8333, 0.5, 0.3574], ["N", 0.0, 0.8333, 0.3574], ["N", 1.0, 0.3333, 0.3574], ["H", 0.3333, 1.0, 0.336], ["H", 0.1667, 0.1667, 0.336], ["H", 0.3333, 0.5, 0.336], ["H", 0.5, 0.8333, 0.336], ["H", 0.6667, 0.6667, 0.336], ["H", 0.6667, 0.1667, 0.336], ["H", 0.8333, 0.5, 0.336], ["H", 0.0, 0.8333, 0.336], ["H", 1.0, 0.3333, 0.336], ["Ga", 0.9987, 0.4961, 0.0003], ["Ga", 0.1665, 0.8302, 0.0025], ["Ga", 0.0048, 0.9978, 0.0002], ["Ga", 0.1633, 0.3243, 0.9982], ["Ga", 0.3328, 0.6642, 0.9987], ["Ga", 0.3343, 0.1661, 0.0033], ["Ga", 0.496, 0.4968, 0.9973], ["Ga", 0.667, 0.8319, 0.0059], ["Ga", 0.4987, 0.0011, 0.001], ["Ga", 0.6649, 0.3323, 0.0007], ["Ga", 0.8351, 0.6609, 0.9979], ["Ga", 0.8303, 0.1677, 0.9971], ["N", 0.1663, 0.6613, 0.0139], ["N", 0.3321, 0.9982, 0.0153], ["N", 0.1652, 0.1635, 0.0153], ["N", 0.3295, 0.4962, 0.0118], ["N", 0.5006, 0.8324, 0.0138], ["N", 0.5013, 0.3367, 0.0138], ["N", 0.6678, 0.6638, 0.0118], ["N", 0.8354, 0.0007, 0.0116], ["N", 0.6656, 0.1657, 0.0134], ["N", 0.8321, 0.498, 0.0143], ["N", 0.9962, 0.8272, 0.0132], ["N", 0.9985, 0.3277, 0.0123], ["Ga", 0.1665, 0.6652, 0.0546], ["Ga", 0.3332, 0.9999, 0.0555], ["Ga", 0.1665, 0.167, 0.0551], ["Ga", 0.3324, 0.499, 0.0534], ["Ga", 0.4984, 0.833, 0.0551], ["Ga", 0.5008, 0.3345, 0.0546], ["Ga", 0.667, 0.6641, 0.0543], ["Ga", 0.8355, 0.0024, 0.0544], ["Ga", 0.6671, 0.167, 0.0543], ["Ga", 0.8335, 0.5001, 0.0546], ["Ga", 0.999, 0.8321, 0.0544], ["Ga", 0.0002, 0.3325, 0.0536], ["N", 0.0, 0.5, 0.0679], ["N", 0.1667, 0.8333, 0.0679], ["N", 0.0, 0.0, 0.0679], ["N", 0.1667, 0.3333, 0.0679], ["N", 0.3333, 0.6667, 0.0679], ["N", 0.3333, 0.1667, 0.0679], ["N", 0.5, 0.5, 0.0679], ["N", 0.6667, 0.8333, 0.0679], ["N", 0.5, 0.0, 0.0679], ["N", 0.6667, 0.3333, 0.0679], ["N", 0.8333, 0.6667, 0.0679], ["N", 0.8333, 0.1667, 0.0679], ["Ga", 0.0, 0.5, 0.109], ["Ga", 0.1667, 0.8333, 0.109], ["Ga", 0.0, 0.0, 0.109], ["Ga", 0.1667, 0.3333, 0.109], ["Ga", 0.3333, 0.6667, 0.109], ["Ga", 0.3333, 0.1667, 0.109], ["Ga", 0.5, 0.5, 0.109], ["Ga", 0.6667, 0.8333, 0.109], ["Ga", 0.5, 0.0, 0.109], ["Ga", 0.6667, 0.3333, 0.109], ["Ga", 0.8333, 0.6667, 0.109], ["Ga", 0.8333, 0.1667, 0.109], ["N", 0.1667, 0.6667, 0.1224], ["N", 0.3333, 1.0, 0.1224], ["N", 0.1667, 0.1667, 0.1224], ["N", 0.3333, 0.5, 0.1224], ["N", 0.5, 0.8333, 0.1224], ["N", 0.5, 0.3333, 0.1224], ["N", 0.6667, 0.6667, 0.1224], ["N", 0.8333, 1.0, 0.1224], ["N", 0.6667, 0.1667, 0.1224], ["N", 0.8333, 0.5, 0.1224], ["N", 0.0, 0.8333, 0.1224], ["N", 1.0, 0.3333, 0.1224], ["Ga", 0.1667, 0.6667, 0.1635], ["Ga", 0.3333, 1.0, 0.1635], ["Ga", 0.1667, 0.1667, 0.1635], ["Ga", 0.3333, 0.5, 0.1635], ["Ga", 0.5, 0.8333, 0.1635], ["Ga", 0.5, 0.3333, 0.1635], ["Ga", 0.6667, 0.6667, 0.1635], ["Ga", 0.8333, 1.0, 0.1635], ["Ga", 0.6667, 0.1667, 0.1635], ["Ga", 0.8333, 0.5, 0.1635], ["Ga", 0.0, 0.8333, 0.1635], ["Ga", 1.0, 0.3333, 0.1635], ["N", 0.0, 0.5, 0.177], ["N", 0.1667, 0.8333, 0.177], ["N", 0.0, 0.0, 0.177], ["N", 0.1667, 0.3333, 0.177], ["N", 0.3333, 0.6667, 0.177], ["N", 0.3333, 0.1667, 0.177], ["N", 0.5, 0.5, 0.177], ["N", 0.6667, 0.8333, 0.177], ["N", 0.5, 0.0, 0.177], ["N", 0.6667, 0.3333, 0.177], ["N", 0.8333, 0.6667, 0.177], ["N", 0.8333, 0.1667, 0.177], ["Ga", 0.0, 0.5, 0.218], ["Ga", 0.1667, 0.8333, 0.218], ["Ga", 0.0, 0.0, 0.218], ["Ga", 0.1667, 0.3333, 0.218], ["Ga", 0.3333, 0.6667, 0.218], ["Ga", 0.3333, 0.1667, 0.218], ["Ga", 0.5, 0.5, 0.218], ["Ga", 0.6667, 0.8333, 0.218], ["Ga", 0.5, 0.0, 0.218], ["Ga", 0.6667, 0.3333, 0.218], ["Ga", 0.8333, 0.6667, 0.218], ["Ga", 0.8333, 0.1667, 0.218], ["N", 0.1667, 0.6667, 0.2315], ["N", 0.3333, 1.0, 0.2315], ["N", 0.1667, 0.1667, 0.2315], ["N", 0.3333, 0.5, 0.2315], ["N", 0.5, 0.8333, 0.2315], ["N", 0.5, 0.3333, 0.2315], ["N", 0.6667, 0.6667, 0.2315], ["N", 0.8333, 1.0, 0.2315], ["N", 0.6667, 0.1667, 0.2315], ["N", 0.8333, 0.5, 0.2315], ["N", 0.0, 0.8333, 0.2315], ["N", 1.0, 0.3333, 0.2315], ["H", 0.3333, 1.0, 0.2529], ["H", 0.1667, 0.1667, 0.2529], ["H", 0.3333, 0.5, 0.2529], ["H", 0.5, 0.8333, 0.2529], ["H", 0.6667, 0.6667, 0.2529], ["H", 0.6667, 0.1667, 0.2529], ["H", 0.8333, 0.5, 0.2529], ["H", 0.0, 0.8333, 0.2529], ["H", 1.0, 0.3333, 0.2529], ["O", 0.3345, 0.7378, 0.7904], ["O", 0.4973, 0.5262, 0.9601], ["O", 0.2846, 0.562, 0.7018], ["O", 0.5179, 0.5267, 0.6264], ["Si", 0.2769, 0.0538, 0.8563], ["O", 0.6808, 0.2116, 0.8061], ["Si", 0.8714, 0.5253, 0.6405], ["Si", 0.669, 0.677, 0.7494], ["O", 0.7347, 0.8744, 0.8692], ["O", 0.8226, 0.4506, 0.9167], ["O", 0.6286, 0.4254, 0.8185], ["O", 0.538, 0.0296, 0.627], ["O", 0.8471, 0.6339, 0.9589], ["O", 0.8838, 0.7241, 0.8463], ["Si", 0.0254, 0.745, 0.8606], ["O", 0.0938, 0.4477, 0.8252], ["Si", 0.1559, 0.179, 0.6373], ["Si", 0.434, 0.5794, 0.7019], ["O", 0.1794, 0.8627, 0.6275], ["O", 0.9351, 0.5911, 0.6704], ["O", 0.4112, 0.1057, 0.875], ["O", 0.8478, 0.1905, 0.6272], ["O", 0.5818, 0.626, 0.8354], ["La", 0.504, 0.9764, 0.8066], ["Si", 0.1806, 0.1503, 0.9512], ["O", 0.2762, 0.1533, 0.7841], ["O", 0.9895, 0.0701, 0.8835], ["Si", 0.4716, 0.5178, 0.927], ["La", 0.6437, 0.0773, 0.6654], ["Si", 0.2402, 0.7508, 0.7656], ["O", 0.0426, 0.9264, 0.8019], ["O", 0.7558, 0.6083, 0.7358], ["O", 0.9825, 0.4687, 0.626], ["Si", 0.7453, 0.9775, 0.7611], ["O", 0.5475, 0.8965, 0.6972], ["O", 0.3061, 0.4507, 0.9191], ["Si", 0.5145, 0.6663, 0.6393], ["O", 0.3527, 0.71, 0.9611], ["O", 0.9709, 0.3365, 0.6737], ["La", 0.8404, 0.887, 0.8241], ["Si", 0.2187, 0.473, 0.8948], ["O", 0.7913, 0.1504, 0.96], ["O", 0.3208, 0.8591, 0.9183], ["O", 0.7651, 0.8449, 0.7521], ["O", 0.4638, 0.9885, 0.9633], ["O", 0.703, 0.3967, 0.769], ["O", 0.6752, 0.3535, 0.962], ["O", 0.1609, 0.3179, 0.777], ["La", 0.9461, 0.2561, 0.7925], ["O", 0.3304, 0.7826, 0.736], ["O", 0.5312, 0.4232, 0.9118], ["O", 0.2188, 0.9083, 0.6938], ["O", 0.0288, 0.0332, 0.6251], ["Si", 0.8438, 0.9435, 0.8951], ["O", 0.2078, 0.1095, 0.92], ["La", 0.0768, 0.851, 0.9241], ["O", 0.1552, 0.3408, 0.8728], ["Si", 0.7184, 0.3691, 0.8016], ["Si", 0.927, 0.4109, 0.8991], ["O", 0.0921, 0.4958, 0.9057], ["O", 0.7368, 0.9828, 0.7955], ["O", 0.961, 0.4739, 0.9628], ["Si", 0.3552, 0.0517, 0.7022], ["O", 0.3028, 0.0128, 0.8238], ["O", 0.4047, 0.3736, 0.7545], ["O", 0.458, 0.1317, 0.6748], ["Si", 0.4829, 0.908, 0.7264], ["O", 0.3184, 0.163, 0.7172], ["O", 0.9018, 0.4207, 0.8651], ["O", 0.1204, 0.31, 0.6282], ["O", 0.882, 0.659, 0.6237], ["O", 0.3312, 0.1812, 0.9651], ["O", 0.8668, 0.8227, 0.9078], ["O", 0.4766, 0.847, 0.8432], ["O", 0.5847, 0.3546, 0.7194], ["O", 0.0884, 0.6672, 0.8411], ["O", 0.3069, 0.2337, 0.6207], ["O", 0.2482, 0.9025, 0.7747], ["Si", 0.5637, 0.5236, 0.8102], ["O", 0.8814, 0.4628, 0.811], ["La", 0.053, 0.8618, 0.6606], ["O", 0.4108, 0.4165, 0.7], ["O", 0.2176, 0.1607, 0.8523], ["La", 0.5062, 0.8448, 0.8915], ["La", 0.3368, 0.6085, 0.8291], ["O", 0.0481, 0.9997, 0.9626], ["Si", 0.9819, 0.3249, 0.6414], ["O", 0.8643, 0.1257, 0.7511], ["La", 0.7134, 0.614, 0.8845], ["Si", 0.2966, 0.308, 0.781], ["Si", 0.0868, 0.1842, 0.8601], ["La", 0.0727, 0.5481, 0.7093], ["O", 0.1471, 0.2704, 0.9611], ["O", 0.1925, 0.1614, 0.6681], ["O", 0.8485, 0.4254, 0.7229], ["Si", 0.827, 0.4791, 0.951], ["O", 0.0941, 0.6207, 0.7572], ["O", 0.6279, 0.6191, 0.7817], ["O", 0.6526, 0.8083, 0.6283], ["O", 0.9882, 0.1475, 0.8325], ["O", 0.5375, 0.6464, 0.7291], ["O", 0.3203, 0.6122, 0.877], ["Si", 0.2032, 0.9927, 0.7956], ["La", 0.4684, 0.1853, 0.9223], ["Si", 0.9913, 0.4981, 0.8369], ["O", 0.3734, 0.659, 0.6276], ["O", 0.6131, 0.0916, 0.9141], ["Si", 0.4264, 0.322, 0.725], ["O", 0.5845, 0.9387, 0.7536], ["O", 0.9787, 0.6727, 0.8906], ["Si", 0.7332, 0.4483, 0.7368], ["O", 0.3939, 0.4208, 0.8058], ["O", 0.7684, 0.9864, 0.9188], ["O", 0.7144, 0.3886, 0.6319], ["O", 0.1439, 0.9058, 0.8676], ["O", 0.8786, 0.2515, 0.9074], ["La", 0.4706, 0.3299, 0.6587], ["O", 0.522, 0.6435, 0.6727], ["Si", 0.7621, 0.1272, 0.9271], ["O", 0.188, 0.8221, 0.9644], ["O", 0.4632, 0.0442, 0.7243], ["O", 0.5584, 0.6669, 0.9104], ["Si", 0.3356, 0.8409, 0.9515]]}, "structure_after_r2scan": {"lattice_angstrom": [[9.567, 5.524, 0.0], [-9.567, 5.524, 0.0], [0.0, 0.0, 47.649]], "sites_fractional": [["Ga", 0.0034, 0.5021, 0.5857], ["Ga", 0.17, 0.8389, 0.5905], ["Ga", 0.0006, 0.0017, 0.5873], ["Ga", 0.1668, 0.3351, 0.5859], ["Ga", 0.3391, 0.6704, 0.5906], ["Ga", 0.3318, 0.171, 0.5861], ["Ga", 0.5029, 0.5023, 0.588], ["Ga", 0.6651, 0.8335, 0.5901], ["Ga", 0.5019, 0.0036, 0.5902], ["Ga", 0.6749, 0.3391, 0.5909], ["Ga", 0.8377, 0.6692, 0.5868], ["Ga", 0.831, 0.1668, 0.5887], ["N", 0.1719, 0.6703, 0.5766], ["N", 0.3361, 0.0054, 0.5756], ["N", 0.1635, 0.1685, 0.573], ["N", 0.3343, 0.5006, 0.5753], ["N", 0.5013, 0.8363, 0.5755], ["N", 0.5074, 0.3368, 0.5763], ["N", 0.6701, 0.6695, 0.5751], ["N", 0.8313, 1.0, 0.5763], ["N", 0.6696, 0.1732, 0.5757], ["N", 0.8359, 0.5004, 0.5743], ["N", 0.003, 0.8374, 0.5748], ["N", 0.9999, 0.3335, 0.5744], ["Ga", 0.1687, 0.6683, 0.5349], ["Ga", 0.3341, 0.0001, 0.5347], ["Ga", 0.1658, 0.1666, 0.533], ["Ga", 0.3337, 0.5008, 0.5342], ["Ga", 0.5003, 0.8339, 0.5349], ["Ga", 0.5023, 0.3343, 0.5346], ["Ga", 0.6674, 0.6678, 0.5344], ["Ga", 0.8323, 0.9994, 0.5347], ["Ga", 0.6666, 0.1678, 0.5349], ["Ga", 0.8325, 0.4992, 0.5338], ["Ga", 0.001, 0.8341, 0.5342], ["Ga", 0.9994, 0.3327, 0.5336], ["N", 0.0, 0.5, 0.5209], ["N", 0.1667, 0.8333, 0.5209], ["N", 0.0, 0.0, 0.5209], ["N", 0.1667, 0.3333, 0.5209], ["N", 0.3333, 0.6667, 0.5209], ["N", 0.3333, 0.1667, 0.5209], ["N", 0.5, 0.5, 0.5209], ["N", 0.6667, 0.8333, 0.5209], ["N", 0.5, 0.0, 0.5209], ["N", 0.6667, 0.3333, 0.5209], ["N", 0.8333, 0.6667, 0.5209], ["N", 0.8333, 0.1667, 0.5209], ["Ga", 0.0, 0.5, 0.4798], ["Ga", 0.1667, 0.8333, 0.4798], ["Ga", 0.0, 0.0, 0.4798], ["Ga", 0.1667, 0.3333, 0.4798], ["Ga", 0.3333, 0.6667, 0.4798], ["Ga", 0.3333, 0.1667, 0.4798], ["Ga", 0.5, 0.5, 0.4798], ["Ga", 0.6667, 0.8333, 0.4798], ["Ga", 0.5, 0.0, 0.4798], ["Ga", 0.6667, 0.3333, 0.4798], ["Ga", 0.8333, 0.6667, 0.4798], ["Ga", 0.8333, 0.1667, 0.4798], ["N", 0.1667, 0.6667, 0.4664], ["N", 0.3333, 1.0, 0.4664], ["N", 0.1667, 0.1667, 0.4664], ["N", 0.3333, 0.5, 0.4664], ["N", 0.5, 0.8333, 0.4664], ["N", 0.5, 0.3333, 0.4664], ["N", 0.6667, 0.6667, 0.4664], ["N", 0.8333, 1.0, 0.4664], ["N", 0.6667, 0.1667, 0.4664], ["N", 0.8333, 0.5, 0.4664], ["N", 0.0, 0.8333, 0.4664], ["N", 1.0, 0.3333, 0.4664], ["Ga", 0.1667, 0.6667, 0.4253], ["Ga", 0.3333, 1.0, 0.4253], ["Ga", 0.1667, 0.1667, 0.4253], ["Ga", 0.3333, 0.5, 0.4253], ["Ga", 0.5, 0.8333, 0.4253], ["Ga", 0.5, 0.3333, 0.4253], ["Ga", 0.6667, 0.6667, 0.4253], ["Ga", 0.8333, 1.0, 0.4253], ["Ga", 0.6667, 0.1667, 0.4253], ["Ga", 0.8333, 0.5, 0.4253], ["Ga", 0.0, 0.8333, 0.4253], ["Ga", 1.0, 0.3333, 0.4253], ["N", 0.0, 0.5, 0.4119], ["N", 0.1667, 0.8333, 0.4119], ["N", 0.0, 0.0, 0.4119], ["N", 0.1667, 0.3333, 0.4119], ["N", 0.3333, 0.6667, 0.4119], ["N", 0.3333, 0.1667, 0.4119], ["N", 0.5, 0.5, 0.4119], ["N", 0.6667, 0.8333, 0.4119], ["N", 0.5, 0.0, 0.4119], ["N", 0.6667, 0.3333, 0.4119], ["N", 0.8333, 0.6667, 0.4119], ["N", 0.8333, 0.1667, 0.4119], ["Ga", 0.0, 0.5, 0.3708], ["Ga", 0.1667, 0.8333, 0.3708], ["Ga", 0.0, 0.0, 0.3708], ["Ga", 0.1667, 0.3333, 0.3708], ["Ga", 0.3333, 0.6667, 0.3708], ["Ga", 0.3333, 0.1667, 0.3708], ["Ga", 0.5, 0.5, 0.3708], ["Ga", 0.6667, 0.8333, 0.3708], ["Ga", 0.5, 0.0, 0.3708], ["Ga", 0.6667, 0.3333, 0.3708], ["Ga", 0.8333, 0.6667, 0.3708], ["Ga", 0.8333, 0.1667, 0.3708], ["N", 0.1667, 0.6667, 0.3574], ["N", 0.3333, 1.0, 0.3574], ["N", 0.1667, 0.1667, 0.3574], ["N", 0.3333, 0.5, 0.3574], ["N", 0.5, 0.8333, 0.3574], ["N", 0.5, 0.3333, 0.3574], ["N", 0.6667, 0.6667, 0.3574], ["N", 0.8333, 1.0, 0.3574], ["N", 0.6667, 0.1667, 0.3574], ["N", 0.8333, 0.5, 0.3574], ["N", 0.0, 0.8333, 0.3574], ["N", 1.0, 0.3333, 0.3574], ["H", 0.3333, 1.0, 0.336], ["H", 0.1667, 0.1667, 0.336], ["H", 0.3333, 0.5, 0.336], ["H", 0.5, 0.8333, 0.336], ["H", 0.6667, 0.6667, 0.336], ["H", 0.6667, 0.1667, 0.336], ["H", 0.8333, 0.5, 0.336], ["H", 0.0, 0.8333, 0.336], ["H", 1.0, 0.3333, 0.336], ["Ga", 0.9978, 0.4959, 0.0002], ["Ga", 0.1661, 0.8304, 0.0024], ["Ga", 0.0044, 0.9978, 0.0002], ["Ga", 0.1629, 0.3244, 0.9983], ["Ga", 0.3319, 0.664, 0.9987], ["Ga", 0.334, 0.1661, 0.0032], ["Ga", 0.4951, 0.497, 0.9975], ["Ga", 0.6662, 0.8315, 0.0055], ["Ga", 0.4984, 0.0008, 0.0008], ["Ga", 0.6643, 0.3324, 0.0008], ["Ga", 0.8345, 0.6605, 0.9981], ["Ga", 0.8294, 0.1673, 0.997], ["N", 0.1655, 0.6613, 0.0139], ["N", 0.3319, 0.9983, 0.0153], ["N", 0.1651, 0.1635, 0.0154], ["N", 0.3289, 0.4963, 0.012], ["N", 0.5001, 0.8322, 0.0138], ["N", 0.5007, 0.337, 0.0139], ["N", 0.6673, 0.6637, 0.0119], ["N", 0.8351, 0.0007, 0.0117], ["N", 0.6652, 0.1657, 0.0135], ["N", 0.8318, 0.4979, 0.0146], ["N", 0.996, 0.8273, 0.0133], ["N", 0.9978, 0.3276, 0.0123], ["Ga", 0.1663, 0.6651, 0.0544], ["Ga", 0.3331, 0.0, 0.0553], ["Ga", 0.1665, 0.167, 0.0551], ["Ga", 0.3321, 0.499, 0.0533], ["Ga", 0.4984, 0.8331, 0.0549], ["Ga", 0.5007, 0.3346, 0.0545], ["Ga", 0.667, 0.6642, 0.0541], ["Ga", 0.8354, 0.0024, 0.0542], ["Ga", 0.6669, 0.167, 0.0541], ["Ga", 0.8335, 0.5, 0.0546], ["Ga", 0.999, 0.8321, 0.0542], ["Ga", 0.0001, 0.3325, 0.0534], ["N", 0.0, 0.5, 0.0679], ["N", 0.1667, 0.8333, 0.0679], ["N", 0.0, 0.0, 0.0679], ["N", 0.1667, 0.3333, 0.0679], ["N", 0.3333, 0.6667, 0.0679], ["N", 0.3333, 0.1667, 0.0679], ["N", 0.5, 0.5, 0.0679], ["N", 0.6667, 0.8333, 0.0679], ["N", 0.5, 0.0, 0.0679], ["N", 0.6667, 0.3333, 0.0679], ["N", 0.8333, 0.6667, 0.0679], ["N", 0.8333, 0.1667, 0.0679], ["Ga", 0.0, 0.5, 0.109], ["Ga", 0.1667, 0.8333, 0.109], ["Ga", 0.0, 0.0, 0.109], ["Ga", 0.1667, 0.3333, 0.109], ["Ga", 0.3333, 0.6667, 0.109], ["Ga", 0.3333, 0.1667, 0.109], ["Ga", 0.5, 0.5, 0.109], ["Ga", 0.6667, 0.8333, 0.109], ["Ga", 0.5, 0.0, 0.109], ["Ga", 0.6667, 0.3333, 0.109], ["Ga", 0.8333, 0.6667, 0.109], ["Ga", 0.8333, 0.1667, 0.109], ["N", 0.1667, 0.6667, 0.1224], ["N", 0.3333, 1.0, 0.1224], ["N", 0.1667, 0.1667, 0.1224], ["N", 0.3333, 0.5, 0.1224], ["N", 0.5, 0.8333, 0.1224], ["N", 0.5, 0.3333, 0.1224], ["N", 0.6667, 0.6667, 0.1224], ["N", 0.8333, 1.0, 0.1224], ["N", 0.6667, 0.1667, 0.1224], ["N", 0.8333, 0.5, 0.1224], ["N", 0.0, 0.8333, 0.1224], ["N", 1.0, 0.3333, 0.1224], ["Ga", 0.1667, 0.6667, 0.1635], ["Ga", 0.3333, 1.0, 0.1635], ["Ga", 0.1667, 0.1667, 0.1635], ["Ga", 0.3333, 0.5, 0.1635], ["Ga", 0.5, 0.8333, 0.1635], ["Ga", 0.5, 0.3333, 0.1635], ["Ga", 0.6667, 0.6667, 0.1635], ["Ga", 0.8333, 1.0, 0.1635], ["Ga", 0.6667, 0.1667, 0.1635], ["Ga", 0.8333, 0.5, 0.1635], ["Ga", 0.0, 0.8333, 0.1635], ["Ga", 1.0, 0.3333, 0.1635], ["N", 0.0, 0.5, 0.177], ["N", 0.1667, 0.8333, 0.177], ["N", 0.0, 0.0, 0.177], ["N", 0.1667, 0.3333, 0.177], ["N", 0.3333, 0.6667, 0.177], ["N", 0.3333, 0.1667, 0.177], ["N", 0.5, 0.5, 0.177], ["N", 0.6667, 0.8333, 0.177], ["N", 0.5, 0.0, 0.177], ["N", 0.6667, 0.3333, 0.177], ["N", 0.8333, 0.6667, 0.177], ["N", 0.8333, 0.1667, 0.177], ["Ga", 0.0, 0.5, 0.218], ["Ga", 0.1667, 0.8333, 0.218], ["Ga", 0.0, 0.0, 0.218], ["Ga", 0.1667, 0.3333, 0.218], ["Ga", 0.3333, 0.6667, 0.218], ["Ga", 0.3333, 0.1667, 0.218], ["Ga", 0.5, 0.5, 0.218], ["Ga", 0.6667, 0.8333, 0.218], ["Ga", 0.5, 0.0, 0.218], ["Ga", 0.6667, 0.3333, 0.218], ["Ga", 0.8333, 0.6667, 0.218], ["Ga", 0.8333, 0.1667, 0.218], ["N", 0.1667, 0.6667, 0.2315], ["N", 0.3333, 1.0, 0.2315], ["N", 0.1667, 0.1667, 0.2315], ["N", 0.3333, 0.5, 0.2315], ["N", 0.5, 0.8333, 0.2315], ["N", 0.5, 0.3333, 0.2315], ["N", 0.6667, 0.6667, 0.2315], ["N", 0.8333, 1.0, 0.2315], ["N", 0.6667, 0.1667, 0.2315], ["N", 0.8333, 0.5, 0.2315], ["N", 0.0, 0.8333, 0.2315], ["N", 1.0, 0.3333, 0.2315], ["H", 0.3333, 1.0, 0.2529], ["H", 0.1667, 0.1667, 0.2529], ["H", 0.3333, 0.5, 0.2529], ["H", 0.5, 0.8333, 0.2529], ["H", 0.6667, 0.6667, 0.2529], ["H", 0.6667, 0.1667, 0.2529], ["H", 0.8333, 0.5, 0.2529], ["H", 0.0, 0.8333, 0.2529], ["H", 1.0, 0.3333, 0.2529], ["O", 0.3216, 0.735, 0.7902], ["O", 0.4922, 0.5278, 0.9606], ["O", 0.2816, 0.5686, 0.701], ["O", 0.5141, 0.5246, 0.6266], ["Si", 0.2693, 0.0514, 0.8561], ["O", 0.6744, 0.2108, 0.8059], ["Si", 0.8672, 0.5229, 0.6403], ["Si", 0.6607, 0.676, 0.7496], ["O", 0.7346, 0.8696, 0.8698], ["O", 0.818, 0.4487, 0.9169], ["O", 0.6237, 0.4241, 0.8181], ["O", 0.5338, 0.0255, 0.6269], ["O", 0.8455, 0.6331, 0.9593], ["O", 0.88, 0.7224, 0.8464], ["Si", 0.0203, 0.7421, 0.8609], ["O", 0.0856, 0.442, 0.8261], ["Si", 0.1562, 0.1806, 0.6377], ["Si", 0.428, 0.58, 0.7021], ["O", 0.1768, 0.8577, 0.6276], ["O", 0.9299, 0.5894, 0.6701], ["O", 0.4047, 0.1056, 0.8747], ["O", 0.8457, 0.1891, 0.6275], ["O", 0.5798, 0.6255, 0.8359], ["La", 0.4959, 0.9755, 0.8061], ["Si", 0.1803, 0.1509, 0.9511], ["O", 0.2735, 0.1537, 0.7847], ["O", 0.9877, 0.0705, 0.8861], ["Si", 0.4666, 0.521, 0.9273], ["La", 0.6371, 0.0753, 0.6659], ["Si", 0.2307, 0.7516, 0.7653], ["O", 0.0355, 0.928, 0.8018], ["O", 0.7467, 0.6075, 0.7358], ["O", 0.9793, 0.4676, 0.6261], ["Si", 0.7372, 0.976, 0.761], ["O", 0.54, 0.8942, 0.6971], ["O", 0.3008, 0.4536, 0.9197], ["Si", 0.5105, 0.6635, 0.6396], ["O", 0.3482, 0.7084, 0.9614], ["O", 0.9704, 0.3353, 0.6737], ["La", 0.8289, 0.8783, 0.8237], ["Si", 0.2142, 0.4729, 0.8947], ["O", 0.7868, 0.1483, 0.9602], ["O", 0.3186, 0.8573, 0.9183], ["O", 0.7583, 0.844, 0.7521], ["O", 0.4617, 0.9867, 0.9634], ["O", 0.6982, 0.3968, 0.7685], ["O", 0.6728, 0.3539, 0.9623], ["O", 0.1533, 0.3145, 0.7787], ["La", 0.9365, 0.2466, 0.7943], ["O", 0.322, 0.7822, 0.7358], ["O", 0.5271, 0.4271, 0.9123], ["O", 0.2119, 0.91, 0.6944], ["O", 0.0293, 0.0326, 0.626], ["Si", 0.8404, 0.9415, 0.896], ["O", 0.208, 0.1109, 0.9201], ["La", 0.0761, 0.8522, 0.9237], ["O", 0.1492, 0.3381, 0.8735], ["Si", 0.7139, 0.3688, 0.8011], ["Si", 0.9228, 0.4103, 0.899], ["O", 0.088, 0.4967, 0.9057], ["O", 0.7283, 0.9805, 0.7954], ["O", 0.9576, 0.4723, 0.963], ["Si", 0.3497, 0.0532, 0.7025], ["O", 0.2933, 0.0083, 0.8239], ["O", 0.3965, 0.3741, 0.7551], ["O", 0.451, 0.1319, 0.675], ["Si", 0.4746, 0.9056, 0.7262], ["O", 0.3113, 0.1621, 0.7178], ["O", 0.8944, 0.4179, 0.8652], ["O", 0.1182, 0.3095, 0.6279], ["O", 0.8766, 0.6564, 0.6238], ["O", 0.3308, 0.1817, 0.9653], ["O", 0.8616, 0.8215, 0.9098], ["O", 0.4728, 0.8447, 0.8423], ["O", 0.5747, 0.3544, 0.7195], ["O", 0.0837, 0.6639, 0.8417], ["O", 0.3056, 0.2319, 0.6209], ["O", 0.2394, 0.9029, 0.7742], ["Si", 0.5584, 0.5223, 0.8105], ["O", 0.8762, 0.4621, 0.811], ["La", 0.0502, 0.8554, 0.6609], ["O", 0.3993, 0.4159, 0.701], ["O", 0.2082, 0.1569, 0.8524], ["La", 0.5029, 0.8464, 0.8906], ["La", 0.3284, 0.6051, 0.8286], ["O", 0.0486, 0.0005, 0.9629], ["Si", 0.9796, 0.3243, 0.6414], ["O", 0.8556, 0.1246, 0.7512], ["La", 0.7074, 0.617, 0.8846], ["Si", 0.2905, 0.3068, 0.7819], ["Si", 0.0785, 0.1799, 0.8614], ["La", 0.0672, 0.5482, 0.7098], ["O", 0.1469, 0.2705, 0.9615], ["O", 0.197, 0.1747, 0.6687], ["O", 0.8379, 0.4256, 0.7212], ["Si", 0.8243, 0.4785, 0.951], ["O", 0.0838, 0.6231, 0.7565], ["O", 0.6203, 0.619, 0.782], ["O", 0.6485, 0.8055, 0.6286], ["O", 0.9739, 0.1391, 0.8347], ["O", 0.5289, 0.6467, 0.7295], ["O", 0.3166, 0.6107, 0.8767], ["Si", 0.1958, 0.9922, 0.7955], ["La", 0.4665, 0.1884, 0.9216], ["Si", 0.9845, 0.4956, 0.837], ["O", 0.3691, 0.6564, 0.628], ["O", 0.6099, 0.0936, 0.9144], ["Si", 0.4168, 0.3215, 0.7257], ["O", 0.5761, 0.9353, 0.7533], ["O", 0.9726, 0.671, 0.891], ["Si", 0.7249, 0.448, 0.7363], ["O", 0.3884, 0.4193, 0.8067], ["O", 0.7609, 0.9847, 0.9188], ["O", 0.7111, 0.3859, 0.6321], ["O", 0.1388, 0.903, 0.8681], ["O", 0.8765, 0.252, 0.9079], ["La", 0.4647, 0.3332, 0.6603], ["O", 0.5191, 0.6393, 0.6729], ["Si", 0.7583, 0.1272, 0.9272], ["O", 0.186, 0.823, 0.9644], ["O", 0.4578, 0.0436, 0.7242], ["O", 0.5537, 0.671, 0.9113], ["Si", 0.3329, 0.8399, 0.9514]]}, "definitions": "The barrier for holes is the channel's valence edge less the insulator's, and that for electrons is the insulator's conduction edge less the channel's. By our own rule, the glass's valence edge passes over one filled level for every 20 anions, which in oxides usually puts it 0.2 to 0.7 eV under the highest, and with nitrogen can put it further. Its conduction edge passes over up to as many empty levels that are spread over fewer than ten atoms.", "run_times": ["r²SCAN and HSE06 on the channel's crystal (4 atoms): 11 s on 16 vCPUs (Intel Xeon).", "melt, quench and vibrations of the glass with PET-MAD, 6 runs (114 atoms): 1,766 to 1,977 s each on 4 vCPUs (AMD EPYC).", "r²SCAN relaxation of the glass in the DFT code, 6 runs (114 atoms): 134 to 541 s each on 16 vCPUs (AMD EPYC, Intel Xeon).", "levels of the glass in the DFT code, once with HSE06 and twice with dielectric-dependent PBE0, 6 runs (114 atoms): 305 to 503 s each on 16 vCPUs (AMD EPYC, Intel Xeon).", "melt and quench of the insulator on the channel with PET-MAD, 10 runs (291 atoms): 707 to 1,749 s each on 16 vCPUs (AMD EPYC, Intel Xeon).", "r²SCAN relaxation of the stack in the DFT code, 10 runs (381 atoms): 440 to 831 s each on 16 vCPUs (AMD EPYC, Intel Xeon)."]}